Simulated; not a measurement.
{"material": "amorphous Si₈₉Mg₁₁ oxide", "nominal_atomic_percent": {"Mg": 3.81, "O": 65.4, "Si": 30.8}, "how_its_cells_were_made": "The learned potential PET-MAD-S 1.6 cooled 6 melts of about 101 atoms (starting temperature 4300 to 4500 K) at 95 to 99 K/ps, with its pressure corrected to DFT's, to 45% of their starting temperature, and then to 300 K in a few ps. VASP, in r²SCAN+rVV10 without spin, then relaxed each glass's atoms and volume at 0 K. Springs kept the hot anions from pairing. So fast a quench leaves more disorder than a real glass has, and the composition may really crystallise or unmix.", "cell": "Number 6 of 6. One cell's values scatter about the glass's.", "atoms_in_the_cell": {"Mg": 4, "O": 66, "Si": 31}, "structure": {"method": "A learned potential's quench, last relaxed in r²SCAN+rVV10 by our DFT code.", "cubic_cell_side_angstrom": 11.21, "positions_angstrom": {"Mg": [[2.83, 8.4, 2.53], [2.91, 5.76, 1.6], [3.43, 1.08, 5.89], [4.25, 7.56, 9.36]], "O": [[4.19, 7.38, 1.53], [5.76, 4.26, 4.81], [3.49, 10.16, 6.23], [6.54, 10.46, 4.39], [0.92, 9.82, 5.07], [1.42, 5.85, 5.38], [5.88, 0.67, 9.77], [5.21, 1.37, 5.38], [5.65, 6.28, 9.65], [4.03, 6.16, 6.11], [1.0, 10.91, 2.29], [4.44, 3.45, 2.57], [10.45, 5.92, 3.3], [7.85, 1.52, 4.68], [0.46, 9.67, 0.05], [10.77, 0.12, 9.26], [1.46, 6.94, 2.14], [8.14, 8.44, 4.73], [4.92, 1.81, 0.59], [7.31, 0.43, 0.68], [2.16, 8.21, 6.68], [0.31, 6.7, 7.64], [8.71, 3.43, 8.99], [6.61, 6.08, 6.5], [2.98, 10.0, 3.69], [1.97, 1.04, 4.58], [8.6, 8.33, 7.37], [6.81, 7.03, 0.63], [7.87, 3.78, 6.52], [10.82, 8.63, 2.44], [9.77, 10.15, 5.98], [6.39, 8.43, 2.68], [11.2, 5.6, 9.96], [5.57, 8.02, 5.01], [5.53, 10.71, 7.5], [3.25, 1.05, 2.3], [9.69, 10.68, 1.28], [2.26, 6.97, 9.2], [7.09, 2.86, 10.92], [5.92, 1.3, 2.89], [7.0, 1.73, 7.74], [8.51, 6.29, 10.01], [9.41, 1.71, 11.0], [9.81, 3.33, 4.05], [10.47, 7.65, 5.52], [3.61, 9.4, 8.97], [3.46, 5.41, 3.71], [0.56, 2.39, 8.6], [0.5, 0.48, 6.8], [0.75, 9.12, 8.7], [7.09, 8.4, 9.58], [9.38, 4.29, 0.17], [5.04, 8.11, 7.47], [7.93, 10.64, 8.53], [5.82, 5.74, 2.66], [2.05, 4.5, 8.62], [8.96, 1.69, 2.35], [10.29, 5.09, 5.83], [9.6, 9.04, 9.76], [2.99, 2.29, 7.33], [2.39, 5.14, 11.14], [2.83, 7.83, 4.43], [10.43, 0.79, 4.38], [9.57, 1.75, 7.31], [8.11, 5.31, 4.42], [10.23, 6.71, 0.85]], "Si": [[9.82, 5.76, 10.82], [8.31, 9.08, 8.78], [1.41, 7.83, 8.05], [5.79, 7.17, 1.85], [6.69, 8.89, 4.2], [1.93, 3.02, 8.15], [10.89, 1.13, 8.02], [6.34, 0.88, 4.42], [11.01, 9.81, 9.78], [6.59, 0.31, 8.37], [7.09, 4.82, 5.59], [9.24, 8.64, 5.9], [6.99, 6.89, 10.23], [2.89, 6.31, 4.98], [4.61, 1.87, 2.16], [5.37, 7.07, 6.29], [11.05, 7.02, 2.21], [4.96, 4.67, 3.48], [2.24, 0.22, 3.26], [8.66, 3.1, 10.58], [9.26, 1.81, 3.92], [6.3, 1.44, 11.1], [2.44, 9.25, 5.29], [11.1, 9.97, 1.56], [8.85, 0.81, 1.03], [1.61, 5.54, 9.84], [11.08, 10.99, 5.47], [0.03, 6.35, 6.1], [4.33, 9.64, 7.6], [9.68, 4.91, 4.32], [8.28, 2.69, 7.62]]}}, "density": {"method": "The volume that VASP's r²SCAN+rVV10 gave after the learned potential's quench.", "known_error": "It was 4% from the measured density (root mean square) in 45 oxide glasses and dense films.", "g_per_cm3": 2.39}, "thermal_conductivity": {"method": "Calculated by the harmonic theory of Allen and Feldman, in r²SCAN+rVV10 without spin, by our plane-wave PAW DFT code. That relaxed the cell's atoms again at its volume, to 0.003 eV/Å, and found its force constants by perturbation theory, at 500 eV and Γ. They were interpolated to 4×4×4 wavevectors, with the long-ranged forces of the Born charges. A mode's diffusivity sums its couplings to the others by the heat flux, and we gave that sum's delta function a Gaussian's standard deviation of 1.5 meV, which is four spacings of the lower half of the modes. The modes have Bose–Einstein statistics, and the structure is frozen at every temperature. Anharmonicity, the long free paths of sound waves, any electrons' heat and a film's interfaces are left out.", "known_error": "It usually reads low, and it failed its check on films. For about 55 bulk oxide glasses at room temperature, it gave a median 0.8 of the measured value, and 0.65 to 1.1 for eight in ten. About a quarter of those were measured as diffusivities, which we multiplied by our own heat capacities. For 19 oxide and nitride films the median was 0.8 too, but that range was 0.5 to 1.6, and it predicted the changes between one laboratory's films no better than assuming none. In–Zn and In–Ga–Zn oxides read 0.45 to 0.75, and no oxide of Hf or Zr could be checked. Other temperatures are nearly unchecked, and the cold values can be much lower still, as Si₃N₄'s was at 100 K.", "at_300_k_w_per_m_k": 0.989, "along_x_y_and_z_at_300_k_w_per_m_k": [0.967, 1.04, 0.956], "by_temperature_w_per_m_k": {"100 K": 0.476, "150 K": 0.676, "200 K": 0.815, "250 K": 0.914, "300 K": 0.989, "400 K": 1.09, "500 K": 1.15, "600 K": 1.19}}, "dielectric_response": {"method": "Perturbation theory in r²SCAN+rVV10 by our DFT code, on a shifted 2×2×2 mesh, with the ions' part from the harmonic modes at Γ. One soft mode can dominate that part in a cell.", "known_error": "These weren't themselves checked against measurements. In 356 oxide cells both constants were a median 2% above those of a method in VASP, whose static constant erred by about 25% against measured oxides. That one was 1.6 to 1.8 times too high for five of nine films with much La or Zr, and only 0.4 to 0.6 of the four highest measured constants, those of Nb₂O₅, SrTa₂O₆, LaLuO₃ and a bismuth borate.", "electronic_dielectric_constant": 2.27, "static_dielectric_constant": 4.6, "mean_born_charges_e": {"Mg": 1.98, "O": -1.64, "Si": 3.23}}, "run_times": ["r²SCAN+rVV10 relaxation, perturbation theory with a field and Allen–Feldman sums in our DFT code (101 atoms): 427 s on 16 vCPUs (AMD EPYC)."]}